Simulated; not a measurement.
{"formula": "CaMn3O(PO4)3", "space_group": "P2_1/m", "property": "refractive index and optical absorption", "method": {"name": "r²SCAN+U by independent particles, moved to HSE06's gap, without excitons, local fields, phonons or spin–orbit coupling", "program": "dft", "known_error": "We have no test on magnets, and in our tests on 54 other crystals with direct gaps over 1.2 eV, it missed the refractive index measured below the gap by 3% on average."}, "notes": ["The onsets share the error of HSE06's gap. In our tests on 44 magnetic insulators of 3d metals, HSE06 missed the measured gap, mostly an edge of absorption, by 0.7 eV on average, and was usually too wide.", "Coordinates of k are in the reciprocal axes of the conventional cell.", "The remaining notes are on the crystal's structure and ground state.", "In our tests on oxides, the gap in r²SCAN with a U missed measured ones by 0.5 eV on average, and was about as often too wide as too narrow.", "r²SCAN+U can choose the wrong magnetic order, or give one to a crystal that really has none."], "caution": "Some of these results are doubtful; see the notes after them.", "structure": {"cell": {"a": 7.357, "b": 6.221, "c": 10.271, "beta": 98.58}, "sites": [["Ca", "2e", 0.3386, 0.25, 0.8063], ["Mn", "2a", 0, 0, 0], ["Mn", "2e", 0.3223, 0.25, 0.226], ["Mn", "2e", 0.7662, 0.25, 0.4222], ["P", "2e", 0.2253, 0.25, 0.4947], ["P", "2e", 0.6748, 0.25, 0.1024], ["P", "2e", 0.7645, 0.25, 0.7466], ["O", "2e", 0.0484, 0.25, 0.3988], ["O", "2e", 0.1145, 0.25, 0.0902], ["O", "2e", 0.39, 0.25, 0.4176], ["O", "2e", 0.4907, 0.25, 0.018], ["O", "2e", 0.6312, 0.25, 0.2463], ["O", "2e", 0.8133, 0.25, 0.6084], ["O", "2e", 0.9408, 0.25, 0.8465], ["O", "4f", 0.212, 0.5462, 0.9122], ["O", "4f", 0.2457, 0.0586, 0.594], ["O", "4f", 0.3571, 0.5566, 0.2264]], "relaxed_in": "r²SCAN+U (U = 1.7 eV on Mn)", "starting_structure": "a calculated one from the Materials Project"}, "values": {"refractive_index_at_long_wavelengths": 1.88, "electronic_permittivity": 3.52, "refractive_index_at_589_nm": 1.97, "refractive_index_at_589_nm_by_polarisation": {"at 21° from a": 1.81, "along b": 2.04, "at 29° from c": 2.06}, "birefringence_at_long_wavelengths": 0.174, "birefringence_at_589_nm": 0.244, "abbe_number": null, "onset_of_direct_absorption_at_1_per_μm_eV": 2.51, "onset_above_band_gap_eV": 0.25, "onset_of_direct_absorption_at_10_per_μm_eV": 3.87, "direct_absorption_at_589_nm_per_μm": 0, "efficiency_of_an_ideal_solar_cell_0.5_μm_thick_by_direct_absorption_percent": 11.0}, "ground_state": {"method": "r²SCAN+U", "program": "dft", "energy_above_hull_meV_per_atom": 3, "magnetic_order": "ferromagnetic", "kind_of_order_is_decided_in_this_method": false}, "notes_on_the_results": {"notes": ["Every transition is moved up by 1.51 eV, which makes the least direct gap 2.32 eV, as in HSE06. The band gap in HSE06 is 2.26 eV, and without phonons nothing is absorbed between the two.", "The transition across r²SCAN+U's least direct gap, at the zone-boundary point k = (0, 0, 0.5), is forbidden or nearly so: its Kane energy 2|p|²/m is under 0.01 eV. The first transition at that point whose mean Kane energy is 1 eV or more lies 2.80 eV higher.", "The polarisations' onsets lie close together: their spread, from where one reaches 1 per μm to where all do, is 0.02 eV.", "Up to 9 eV, the mean ε₂, smoothed by 0.1 eV, has peaks of 1.1 at 3.1 eV, 1.4 at 4.0 eV, 2.1 at 6.9 eV and 1.8 at 8.3 eV.", "The mean index rises by 0.1922 from 656 to 486 nm, for an Abbe number of 5.1, which doesn't count, since the crystal absorbs at or near those wavelengths.", "The mean indices, the absorption, its onsets and the efficiency are from n and k averaged over the three principal polarisations, whose permittivities are the eigenvalues of the complex tensor. The electronic permittivity is the mean of those eigenvalues in the static limit, and so needn't be the mean index squared.", "Sunlight (AM1.5G) offers 9.6 mA/cm² above the band gap of 2.26 eV, of which a film 500 nm thick on a mirror, with no reflection at its front, absorbs 6.1 by direct transitions. With only the radiative loss of a perfect absorber with that gap, a film's efficiency would be 11.0%. That is as uncertain as the absorption near the edge.", "The shift exceeds the gap that it corrects, so the strength of the absorption near the edge is uncertain. Where that absorption is strong, the index is uncertain too, even at long wavelengths. In a magnet one shift for all transitions is crude, and those within an ion's own shell, which colour many such crystals, are missing.", "The remaining notes are on the crystal's structure and ground state.", "The magnetic order is undecided, since the lowest states are too close to rank with confidence.", "The gap depends on the order: in r²SCAN+U and on the same k-points, another state, with opposed spins and no net moment, has a gap that is 0.06 eV wider."]}, "run_times": {"this_property": ["HSE06 single point with band energies (40 atoms, 18 k-points, bands at 7 k-points, spin-polarised): 94 s on 16 vCPUs (AMD EPYC).", "r²SCAN+U single point with independent-particle optics (40 atoms, 96 k-points, 306 bands, k·p interpolation between the k-points, spin-polarised): 3.2 min on 16 vCPUs (AMD EPYC).", "r²SCAN+U single point with independent-particle optics (40 atoms, 96 k-points, 1 k-point for the optics, 90 empty bands, spin-polarised): 1.8 min on 16 vCPUs (AMD EPYC).", "Together these used 1.7 vCPU-hours."]}}